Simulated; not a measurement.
{"film": "amorphous In–Ga oxide (In:Ga = 2:1)", "defect": "one added H", "method": "Plane-wave PAW DFT in VASP 6.6.1, with the potentials In_d, Ga_d_GW, Zn, O and H, at 450 eV, in a periodic amorphous cell of about 72 metal atoms, made self-consistent at the one k-point (¼, ¼, ¼). Each run begins with a rough one in PBEsol, which in a charged cell gives a BRMIX warning, as it starts from neutral atoms. Every run is a single point at a structure that r²SCAN relaxed in our DFT code, in a cell that a learned potential had quenched. A defect's structure is a minimum from a search about one site. It needn't be the lowest there, nor its charge the stable one. The cell has one defect for about 100 O, and a uniform background cancels any charge. Its O are matched to the perfect film's by the least movement, which also names any vacant site, and a distance from the defect is from the nearest of that site and its H. r²SCAN and LAK are meta-GGAs, and HSE06 is a screened hybrid. A quadrupole coupling, as NMR sees it, is C_Q = eQV_zz/h, where V_zz is the largest principal value in size of the electric field gradient at the nucleus, with the atoms at rest and no spin. η is that tensor's asymmetry, from 0 to 1, and near 1 the sign of C_Q means little. Q is 2.85783 for ²H, −25.58 for ¹⁷O, 772 for ¹¹⁵In, 107 for ⁷¹Ga and 122 for ⁶⁷Zn, in mb (Pyykkö, Mol. Phys. 116, 1328, 2018), the last good to 8%. The cores are frozen, so their polarisation is left out. The atoms described are any H, any hydroxyl's O, the nearest metal to any H on metal and, where electrons are trapped, the nearby metal or pair of metals whose spheres gain most s electrons in r²SCAN. Beside an H, those must also match the metals that hold the electrons in our DFT code. If that leaves no O or no metal, the most changed one is added, which is that within 4 Å whose 1s level the defect moves most, up or down. In, Ga and Zn count as bonded to O within 2.65, 2.35 and 2.5 Å, and to H within 2.45, 2.2 and 2.25, and H to O within 1.3.", "film's_making": "The film is modelled by 8 cubic, periodic and stoichiometric cells of 180 atoms, with no surface and no hydrogen of their own. A learned potential cooled each from a melt, at 10 K/ps from 1,900 to 700 K, at no pressure. r²SCAN relaxed the cells to zero pressure, though a cube keeps a shear stress of about 1 GPa, and aged them: it put a vacancy (neutral, and +2) or a proton at each O, or a hydride beside each metal atom, relaxed, undid that and relaxed again, and kept any form that was over 0.04 eV lower with no O–O or metal–metal bond. A wider search can still find lower ones. A sputtered or ALD film isn't made so, and its structure may differ.", "known_errors": "Against PySCF's r²SCAN with all electrons in 11 small molecules, the gradients at In, Ga and Zn were on average 10 to 12% too small with the usual potentials, and 2 to 4% with semicore ones, which free the next s and p shells. With either they were about 4% too small at O, and 3% too large at H. In four cells of amorphous InGaZnO₄, semicore potentials raised In's by 10%, Ga's by 9% and Zn's by 4%. No value here is corrected for that. In five defects' cells with the usual potentials, a cutoff of 600 eV or four k-points moved an element's in r²SCAN by under 1% on average. No larger cell was tried, and no second code has repeated a film.", "lab_check": "Against seven measured couplings of Zn, Ga and O in crystalline oxides and hydroxides, r²SCAN's median miss was 20%, which misses our bar of 15%, LAK's 20% and HSE06's 18%. r²SCAN's were 20 to 26% too small at three Ga, 43% at the one Zn, and up to 17% too large at three O. With semicore potentials, which we tried afterwards, its median miss was 18%. We found none at In or H, or in a film.", "series": "Quadrupole couplings: added H atoms in amorphous In–Ga oxide (In:Ga = 2:1)", "cell": {"name": "cell 7, site 147", "atoms_with_no_defect": "In48 Ga24 O108", "side_Å": 13.21, "film's_density_g/cm³": 6.44}, "charge": "−1", "hydrogen_is": "H on metal", "atoms_within_4_Å_of_the_defect_or_described_below,_by_their_numbers_in_this_cell,_xyz_in_Å": "H 180: 0.00 0.00 0.00; Ga 63: -0.88 -1.25 0.39; In 42: -0.92 0.76 -2.22; O 155: -2.05 1.34 -0.60; O 99: -0.94 -0.62 2.27; O 159: -0.76 -1.48 -1.97; O 141: 1.09 1.29 -2.06; O 177: 2.09 -1.25 -1.08; In 6: 2.69 0.70 -0.60; O 143: 0.08 -2.78 0.79; In 44: -1.70 1.37 2.05; O 147: 2.61 0.32 1.45; O 91: -2.69 -1.52 -0.12; Ga 59: 0.99 -1.67 -2.51; O 175: 0.12 2.49 2.20; Ga 48: 1.77 1.69 2.32; In 12: 2.27 -2.49 0.60; O 130: 2.14 2.72 -0.09; Ga 55: 0.51 -1.21 3.22; Ga 54: 0.88 3.21 -1.42; In 15: -3.82 0.24 -0.42; O 120: 1.27 0.46 3.72; O 129: -0.81 3.06 -2.43; O 116: 2.05 -2.13 2.68", "about_this_form": ["This form came from a search for H on metal, which usually isn't the lowest at this charge: in r²SCAN a hydroxyl beside a metal–metal bond is often lower."], "nuclei": [{"nucleus": "²H of atom 180", "is": "an H on metal", "neighbours_(and_how_many_O_each_metal_has)": "Ga at 1.57 Å (3 O); nearest O at 2.52 and 2.53 Å", "C_Q_MHz": {"r²SCAN": 0.07, "LAK": 0.073, "HSE06": 0.071}, "η": {"r²SCAN": 0.12, "LAK": 0.12, "HSE06": 0.12}}, {"nucleus": "¹⁷O of atom 159", "is": "the most changed O within 4 Å", "neighbours_(and_how_many_O_each_metal_has)": "Ga at 1.84 Å (4 O), In at 2.18 Å (6 O), In at 2.26 Å (5 O)", "from_the_defect_Å": 2.58, "in_the_perfect_film": "Ga at 1.88 Å (4 O), Ga at 1.95 Å (4 O), In at 2.32 Å (5 O), In at 2.45 Å (6 O)", "moved_from_there_Å": 0.3, "in_the_perfect_film_in_r²SCAN": {"C_Q_MHz": -2.09, "η": 0.42}, "C_Q_MHz": {"r²SCAN": 4.19, "LAK": 3.95, "HSE06": 4.4}, "η": {"r²SCAN": 0.29, "LAK": 0.27, "HSE06": 0.3}}, {"nucleus": "⁷¹Ga of atom 63", "is": "the nearest metal to an H on metal", "neighbours": "O at 1.85, 1.90 and 1.98 Å; H at 1.57 Å; nearest metal Ga at 3.10 Å", "from_the_defect_Å": 1.57, "in_the_perfect_film": "O at 1.83, 1.86, 1.88 and 1.95 Å; nearest metal Ga at 3.02 Å", "moved_from_there_Å": 0.29, "in_the_perfect_film_in_r²SCAN": {"C_Q_MHz": 27.4, "η": 0.62}, "C_Q_MHz": {"r²SCAN": -21.7, "LAK": 22.1, "HSE06": 22.4}, "η": {"r²SCAN": 0.99, "LAK": 0.98, "HSE06": 0.99}}], "other_atoms_within_4_Å": {"columns": "the atom (and its neighbours), its distance from the defect in Å, C_Q in MHz in the perfect film in r²SCAN, the same here in r²SCAN, LAK and HSE06, and η here in r²SCAN", "rows": ["In 42 (5 O) 2.52 172 170 169 177 0.15", "O 155 (In3, was In4) 2.52 2.00 2.76 2.53 2.94 0.63", "O 99 (InGa2) 2.53 5.68 -5.36 -5.10 -5.55 0.96", "O 141 (In3Ga) 2.66 1.95 2.07 1.97 2.14 0.40", "O 177 (In2Ga) 2.66 5.50 6.10 5.66 6.30 0.36", "In 6 (6 O) 2.85 268 287 284 301 0.21", "O 143 (InGa2) 2.89 5.32 5.30 5.01 5.52 0.13", "In 44 (5 O, was 6 O) 2.99 176 212 210 224 0.11", "O 147 (In2Ga) 3.00 4.69 4.62 4.35 4.83 0.16", "O 91 (InGa2) 3.09 4.37 4.51 4.26 4.69 0.56", "Ga 59 (4 O) 3.17 29.4 27.0 27.0 27.6 0.37", "O 175 (InGa2) 3.32 5.00 5.21 4.82 5.43 0.41", "Ga 48 (4 O) 3.37 29.4 27.5 27.6 28.3 0.71", "In 12 (5 O) 3.42 -144 -126 -125 -130 0.85", "O 130 (In2Ga) 3.46 3.40 3.68 3.43 3.87 0.12", "Ga 55 (4 O) 3.48 -15.4 -20.8 -20.9 -21.8 0.40", "Ga 54 (5 O) 3.62 14.7 14.6 -14.7 -15.1 1.00", "In 15 (6 O, was 5 O) 3.85 220 166 164 174 0.47", "O 120 (Ga3) 3.96 5.41 5.32 5.01 5.50 0.34", "O 129 (In3Ga) 3.99 -2.72 -2.95 -2.79 -3.08 0.46", "O 116 (In3Ga) 3.99 3.15 3.34 3.18 3.42 0.48"]}, "run_times": ["r²SCAN ground state, with core levels and field gradients, in VASP, 2 runs (180 to 181 atoms): 745 to 1,067 s each on 16 vCPUs (AMD EPYC, Intel Xeon).", "LAK ground state, with core levels and field gradients, in VASP (181 atoms): 849 s on 16 vCPUs (Intel Xeon).", "HSE06 ground state, with core levels and field gradients, in VASP (181 atoms): 4,401 s on 16 vCPUs (AMD EPYC)."]}